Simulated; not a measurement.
{"material": "amorphous Ge₃₂As₇Se₆₁", "family": "infrared chalcogenide glasses", "design": {"base": "Se", "second": "Ge", "second_percent": 32, "third": "As", "third_percent": 7, "fourth": null, "fourth_percent": 0}, "nominal_atomic_percent": {"As": 7.0, "Ge": 32.0, "Se": 61.0}, "method": "A learned potential (a NEP) cooled 6 melts of about 100 atoms (starting temperature 1200 K) at 0.7 K/ps, under 0.3 GPa, and another, PET-MAD, annealed them. r²SCAN+rVV10 then relaxed each glass's atoms and volume at 0 K. The melts were cooled under a load, which was chosen to bring six trial glasses near their measured densities. So fast a quench leaves more disorder than a real glass has, and the composition may really crystallise or unmix. VASP then calculated the cells in r²SCAN+rVV10 at one k-point, without spin. A cell counts as relaxed if no force is over 0.15 eV/Å. A learned potential proposes how the ions follow a strain or a field, and directions in which it slides are pinned. That can leave one cell's modulus a fifth too high. The moduli are Voigt's averages, an upper bound. Neighbours are counted within 0.4 Å of the sum of their covalent radii but not across four-membered rings, and their means are over the atoms. The mean bond length averages each kind of bond's median. The formation energy is from the elements' crystals and molecules, whose runs had their own cutoff and k-meshes, with no correction. The electrons' responses are plain r²SCAN's. The spectrum is of independent electrons on a finer mesh, with the empty bands raised by HSE06's shift. Tauc's line is fitted where α is 100,000 to 400,000 per cm. The index is at 1550 nm, from that spectrum alone. The index leaves out the defects' absorption, below the Tauc gap or under 0.25 eV in r²SCAN. A nearly gapless cell's index can be a fifth from the others'.", "check_against_measurements": {"summary": "Against measurements on chalcogenide films and glasses, this method's mean error, and its root-mean-square error in a change, were: density 3% low and 4% (32 cases, and 1 with no value); Young's modulus 14% low and 20% (32 cases); index 7% high and 11% (18 cases); dielectric constant κ 4% high and 24% (8 cases, and 2 with no value); Tauc gap 22% low and 29% (27 cases). Over amorphous materials of all sorts, they were 1% high and 2% for 50 bond lengths, and 1% high and 13% for 53 coordination numbers. Between like materials the Tauc gap did no better than predicting no change. There were too few cases to judge dielectric constant κ. No formation energy or thermal conductivity was compared.", "properties": {"density": {"bar": "met", "least_change_taken_as_resolved": "10%"}, "Young's modulus": {"bar": "missed, with an error in a change of 20%, against a bar of 13% and 44% for predicting no change", "least_change_taken_as_resolved": "22%"}, "refractive index": {"bar": "missed, with an error in a change of 11%, against a bar of 3.5% and 22% for predicting no change", "least_change_taken_as_resolved": "13%"}, "mean bond length": {"bar": "missed, with an error in a change of 2.7% among films, against a bar of 2% and 22% for predicting no change", "least_change_taken_as_resolved": "4%"}, "mean coordination number": {"bar": "missed, with an error in a change of 13% (15% among films), against a bar of 10% and 69% for predicting no change", "least_change_taken_as_resolved": "17%"}}, "failed": {"Tauc gap, between like materials": "an error in a change of 29%, against a bar of 9% and 24% for predicting no change"}}, "remarks": ["Tauc's line is fitted to the cells' mean r²SCAN spectrum of independent electrons, raised by that much, where α is 100,000 to 400,000 cm⁻¹."], "density_g_per_cm3": {"mean": 4.291, "standard_error": 0.03, "cells": 6}, "youngs_modulus_gpa": {"mean": 17.899, "standard_error": 0.739, "cells": 6}, "refractive_index": {"mean": 2.652, "standard_error": 0.029, "cells": 4}, "static_dielectric_constant": {"mean": 10.196, "standard_error": 0.201, "cells": 4}, "tauc_gap_ev": {"mean": 1.526, "standard_error": 0.067, "cells": 4}, "mean_coordination": {"mean": 2.683, "standard_error": 0.009, "cells": 6}, "mean_bond_length_angstrom": {"mean": 2.396, "standard_error": 0.002, "cells": 6}, "formation_energy_ev_per_atom": {"mean": -0.175, "standard_error": 0.004, "cells": 6}, "reuss_lower_bound_on_youngs_modulus_gpa": 15.933, "neighbours": {"As": {"As": {"number": 0.429, "median_distance_angstrom": 2.5}, "Ge": {"number": 0.619, "median_distance_angstrom": 2.501}, "Se": {"number": 1.952, "median_distance_angstrom": 2.415}}, "Ge": {"As": {"number": 0.136, "median_distance_angstrom": 2.501}, "Ge": {"number": 0.126, "median_distance_angstrom": 2.491}, "Se": {"number": 3.518, "median_distance_angstrom": 2.387}}, "Se": {"As": {"number": 0.225, "median_distance_angstrom": 2.415}, "Ge": {"number": 1.846, "median_distance_angstrom": 2.387}}}, "spectrum": {"note": "Near and below the gap it includes the defect states that so fast a quench leaves.", "photon_energy_ev": [0.5, 1.0, 1.5, 2.0, 2.5, 3.0, 3.5, 4.0, 4.5], "epsilon_2": [0.0, 0.0, 0.136, 1.448, 3.153, 4.819, 6.261, 6.848, 7.355]}, "notes_on_the_results": {"remarks": ["HSE06's highest filled and lowest empty levels at Γ, which may be a defect's, lie 1.48, 1.59, 1.25, 1.77 eV apart in the cells. It puts the six levels on each side of the gap 0.51 eV further apart, on average, than r²SCAN does.", "The cells' own indices are 2.713, 2.658, 2.573, 2.661, and those cells' mean density is 4.311 g/cm³."]}, "run_times": ["melt and quench on a learned NEP in LAMMPS, and an anneal on PET-MAD-S 1.6, 6 runs (96 to 101 atoms): 981 to 1,167 s each on 4 vCPUs (AMD EPYC).", "r²SCAN+rVV10 relaxation in VASP, 6 runs (96 to 101 atoms): 564 to 1,527 s each on 16 vCPUs (AMD EPYC, Intel Xeon).", "r²SCAN response to a field in VASP, 4 runs (96 to 101 atoms): 1,035 to 2,785 s each on 16 vCPUs (AMD EPYC, Intel Xeon).", "r²SCAN+rVV10 force constants in VASP, 4 runs (96 to 101 atoms): 397 to 857 s each on 16 vCPUs (Intel Xeon).", "r²SCAN+rVV10 elastic constants in VASP, 6 runs (96 to 101 atoms): 671 to 1,876 s each on 16 vCPUs (AMD EPYC, Intel Xeon).", "HSE06 levels in VASP, 4 runs (96 to 101 atoms): 139 to 244 s each on 16 vCPUs (AMD EPYC, Intel Xeon).", "r²SCAN optical spectrum in VASP, 4 runs (96 to 101 atoms): 354 to 912 s each on 16 vCPUs (AMD EPYC, Intel Xeon)."]}